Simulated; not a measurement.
{"material": "amorphous SiO₂/largely crystalline HfO₂ with an oxide layer of 75% V and 25% Nb", "family": "dipole layers between amorphous silica and largely crystalline hafnia", "design": {"dopant": "V", "codopant": "Nb", "share": 25}, "added_cations_1e14_per_cm2": {"Nb": 1.81, "V": 5.44}, "method": "Learned potentials made this structure. NEP89 quenched the two films, and PET-MAD relaxed them, and then, with every mass set to 25 u, melted the middle of the stack at 5000 K, held it at 3200 K for 4.5 ps, cooled it to 1400 K in 9 ps and then to 100 K, and relaxed it. r²SCAN at 500 eV (PAW, Γ point, dipole correction) then relaxed it for up to 12 steps, towards 0.12 eV/Å. Atoms tagged 0 stayed where the potentials put them, and those tagged 2 moved as one body. The undoped stacks' and crystalline oxides' values were calculated beforehand in the DFT code, with the same PAW files. A threshold shift is the vacuum step of a blank, which is the same stack with a layer of HfO₂, less this stack's.", "check_against_measurements": "This method missed its check: for six elements, differences between mean shifts were 0.32 V off, where 0.25 was allowed and predicting no change gives 0.44. That supports a large change's direction, and not its size. The other quantities are unchecked. No measured shift was compared for Nb. No measured shift was compared for V.", "limits": "There is no silicon channel, gate metal or fixed charge, and the layer was put at the interface by hand. The potentials have no explicit long-range electrostatics. PET-MAD's energies favour large dipoles more than r²SCAN's do, so it probably exaggerates differences between layers. The slab's free faces can set its gap. The melt's height is fixed by an assumed volume for each oxide, which the added thickness mostly repeats.", "note": "This is one small glass. Its step scatters from glass to glass by 0.6 to 1.2 V, depending on the layer, so only the mean of many is a prediction. A state's shares are as the DFT code divides it among the atoms, and another division would give other shares.", "zero_of_the_shifts": "The blank only adds HfO₂ to HfO₂, which should shift nothing, yet its vacuum step lies 0.26 ± 0.05 V from that of the stack with no layer, for an unknown cause. So the zero of these shifts is unsure by about that much, and those from the blank were mostly more negative than the measured ones.", "threshold_shift_of_all_cells_V": {"mean": -0.271, "standard_error": 0.072, "cells": 125, "mean_from_the_stack_with_no_layer": -0.012}, "r2SCAN": {"vacuum_step_hafnia_less_silica_eV": -0.602, "slab_gap_eV": 1.531, "highest_filled_state_shares": {"O": 0.96, "Si": 0.0, "Hf": 0.04, "V": 0.0, "Nb": 0.0}, "lowest_empty_state_shares": {"O": 0.25, "Si": 0.0, "Hf": 0.04, "V": 0.7, "Nb": 0.01}, "threshold_shift_V": -0.414, "largest_force_left_eV_per_angstrom": 0.873, "dopants": {"Nb": {"effective_coordination_number": 4.85, "oxygen_bond_angstrom": 1.934, "share_of_its_oxygens_on_Si": 0.36, "share_of_its_oxygens_on_Hf": 0.73}, "V": {"effective_coordination_number": 3.85, "oxygen_bond_angstrom": 1.734, "share_of_its_oxygens_on_Si": 0.04, "share_of_its_oxygens_on_Hf": 0.83}}, "Si_O_Si_bridges": 45, "oxygens_on_one_Si": 6, "O_O_bonds": 0}, "structure_from_the_learned_potentials": {"cell_angstrom": [10.5, 10.5, 30.0], "elements": "O Si O O O Si Si Si Si O O Si O O O O Si O O O O O O Si O Si O O O O O Si O O O O Si O O Si O O Si O Si Si O O O Si Si Si Si O Si Si O Si O O O Si Si O O O O O O O O O O Hf O O O Hf Hf Hf O O O Hf O O O O Hf Hf Hf Hf O Hf Hf O O O O O Hf Hf O O O Hf Hf Hf O O O O O O O Hf O O O O O O O Hf O O Hf Hf Hf O O Hf O O O O Hf O O O O O O Hf O O V V O O O O O Nb O O O O O O V O V V V O O O Nb O O O", "tags": "1001110111111100000110001101011101111010101110000101000111010000011100012222111221212111111121221122212122212222111211122112121221112211221122121111111111111111111111111111", "positions_angstrom": [[1.768, 6.545, 20.901], [4.524, 10.298, 5.758], [1.972, 4.996, 6.304], [3.428, 0.233, 9.607], [1.406, 4.89, 10.212], [4.456, 3.077, 12.57], [3.104, 3.962, 6.874], [1.842, 6.334, 13.706], [5.683, 8.748, 11.24], [1.022, 8.783, 9.978], [0.895, 5.689, 12.591], [0.923, 9.755, 11.3], [2.834, 2.827, 10.043], [7.515, 3.045, 10.369], [4.598, 0.019, 7.396], [3.506, 0.895, 5.095], [0.924, 6.164, 6.77], [7.426, 4.479, 6.151], [9.435, 8.549, 8.468], [3.16, 7.165, 13.235], [7.119, 9.532, 11.501], [1.912, 10.171, 6.7], [0.801, 6.593, 8.339], [9.848, 1.529, 6.102], [1.81, 9.129, 12.465], [0.203, 5.3, 11.182], [3.828, 8.836, 5.534], [8.639, 1.37, 11.942], [4.62, 3.964, 6.207], [2.934, 3.667, 12.825], [3.983, 5.424, 10.549], [0.038, 7.645, 9.323], [3.237, 8.404, 8.053], [2.417, 5.252, 14.839], [10.286, 9.888, 15.159], [5.665, 7.166, 11.674], [3.005, 1.363, 10.661], [7.57, 10.186, 7.352], [9.716, 4.009, 11.389], [2.565, 8.672, 6.578], [9.85, 9.672, 11.716], [9.697, 3.078, 6.509], [8.486, 2.957, 11.661], [4.468, 9.318, 12.163], [5.466, 5.63, 11.186], [2.15, 1.126, 5.978], [9.974, 0.565, 7.416], [9.91, 5.659, 6.386], [6.497, 2.114, 6.738], [2.891, 4.43, 9.862], [7.138, 0.727, 6.168], [8.482, 10.411, 11.242], [8.919, 4.444, 6.857], [8.658, 4.427, 8.476], [4.135, 9.626, 8.681], [7.321, 4.313, 9.383], [5.279, 8.959, 9.657], [3.255, 8.804, 13.105], [6.092, 4.233, 8.354], [1.541, 0.779, 11.145], [2.488, 2.455, 6.874], [8.942, 10.105, 8.234], [6.124, 3.7, 6.81], [1.508, 7.546, 6.096], [8.492, 1.073, 5.323], [6.842, 5.529, 10.318], [8.613, 0.238, 9.664], [9.989, 6.627, 10.507], [3.309, 4.565, 8.34], [6.03, 0.002, 5.222], [0.724, 1.404, 5.245], [5.461, 4.285, 12.158], [3.598, 2.816, 23.087], [5.348, 3.933, 23.368], [0.101, 5.343, 22.886], [5.341, 5.304, 24.837], [10.437, 0.497, 19.438], [6.936, 1.864, 20.927], [3.502, 7.724, 20.947], [7.1, 1.35, 24.478], [7.098, 0.093, 22.896], [3.195, 3.277, 19.08], [1.846, 0.054, 24.85], [1.424, 4.885, 19.72], [7.095, 8.067, 23.079], [5.398, 3.357, 21.319], [1.992, 1.168, 20.711], [7.141, 10.483, 19.743], [1.793, 10.142, 19.4], [3.656, 2.443, 20.92], [8.589, 4.266, 19.492], [0.244, 1.159, 15.885], [3.586, 5.344, 22.887], [8.726, 5.874, 16.251], [8.851, 3.932, 23.371], [8.844, 5.306, 24.838], [5.026, 1.048, 20.398], [10.098, 6.062, 19.961], [8.853, 0.054, 24.848], [5.348, 0.054, 24.851], [5.345, 9.184, 23.378], [3.393, 5.996, 16.643], [3.595, 0.092, 22.894], [4.251, 1.698, 11.709], [0.1, 2.817, 23.089], [3.591, 6.595, 24.472], [1.848, 3.934, 23.375], [0.034, 2.02, 20.982], [0.099, 0.094, 22.89], [0.094, 8.068, 23.082], [5.352, 2.497, 24.898], [1.84, 7.747, 24.902], [8.818, 1.023, 21.11], [5.1, 8.943, 21.199], [0.662, 8.299, 19.072], [3.599, 1.347, 24.478], [9.294, 8.702, 20.906], [8.869, 9.445, 18.217], [6.016, 7.915, 18.871], [1.85, 2.496, 24.905], [5.346, 7.744, 24.9], [1.765, 8.996, 21.203], [3.407, 8.81, 19.195], [7.093, 6.597, 24.467], [9.04, 2.09, 15.546], [7.09, 5.343, 22.882], [3.412, 9.909, 16.436], [8.846, 9.185, 23.374], [0.1, 1.345, 24.478], [8.883, 3.505, 21.347], [7.178, 5.652, 19.69], [5.262, 9.812, 19.318], [7.102, 2.818, 23.084], [8.841, 7.746, 24.899], [3.316, 1.452, 15.989], [9.629, 4.732, 14.758], [1.844, 9.185, 23.375], [3.593, 8.067, 23.088], [4.456, 6.114, 20.259], [0.071, 3.387, 19.49], [1.844, 5.305, 24.848], [8.849, 2.497, 24.905], [1.944, 3.685, 21.301], [0.094, 6.598, 24.472], [7.348, 7.243, 16.47], [4.685, 2.648, 14.131], [0.247, 7.583, 20.498], [8.872, 10.017, 19.707], [2.475, 7.953, 16.557], [0.862, 7.371, 14.489], [1.372, 10.135, 17.086], [10.043, 7.27, 16.842], [7.854, 3.417, 13.087], [2.899, 3.138, 14.702], [7.293, 4.33, 15.602], [1.289, 2.164, 14.554], [1.26, 2.291, 17.413], [9.131, 4.705, 17.646], [3.385, 3.802, 16.51], [3.307, 9.6, 14.51], [5.726, 6.279, 19.108], [5.079, 5.575, 17.691], [6.08, 8.323, 16.008], [8.434, 3.527, 14.728], [2.907, 2.354, 17.595], [4.739, 7.309, 15.714], [2.142, 5.7, 18.106], [7.369, 2.759, 19.266], [0.649, 8.425, 16.032], [5.306, 9.683, 17.116], [6.475, 9.018, 14.641], [3.385, 0.702, 18.336]]}, "structure_after_r2SCAN": {"cell_angstrom": [10.5, 10.5, 30.0], "elements": "O Si O O O Si Si Si Si O O Si O O O O Si O O O O O O Si O Si O O O O O Si O O O O Si O O Si O O Si O Si Si O O O Si Si Si Si O Si Si O Si O O O Si Si O O O O O O O O O O Hf O O O Hf Hf Hf O O O Hf O O O O Hf Hf Hf Hf O Hf Hf O O O O O Hf Hf O O O Hf Hf Hf O O O O O O O Hf O O O O O O O Hf O O Hf Hf Hf O O Hf O O O O Hf O O O O O O Hf O O V V O O O O O Nb O O O O O O V O V V V O O O Nb O O O", "tags": "1001110111111100000110001101011101111010101110000101000111010000011100012222111221212111111121221122212122212222111211122112121221112211221122121111111111111111111111111111", "positions_angstrom": [[1.101, 6.695, 21.01], [4.524, 10.298, 5.758], [1.972, 4.996, 6.304], [3.465, 0.26, 9.631], [1.436, 4.943, 10.246], [4.282, 3.131, 12.731], [3.104, 3.962, 6.874], [1.639, 6.437, 13.776], [5.626, 8.735, 11.323], [1.01, 8.753, 10.002], [0.792, 5.744, 12.61], [0.875, 9.765, 11.287], [2.806, 2.834, 10.032], [7.517, 3.028, 10.376], [4.598, 0.019, 7.396], [3.506, 0.895, 5.095], [0.924, 6.164, 6.77], [7.426, 4.479, 6.151], [9.435, 8.549, 8.468], [3.001, 7.23, 13.372], [7.064, 9.547, 11.548], [1.912, 10.171, 6.7], [0.801, 6.593, 8.339], [9.848, 1.529, 6.102], [1.788, 9.221, 12.471], [0.19, 5.307, 11.178], [3.828, 8.836, 5.534], [8.619, 1.378, 11.954], [4.62, 3.964, 6.207], [2.833, 3.88, 12.93], [4.017, 5.376, 10.566], [0.024, 7.633, 9.322], [3.237, 8.404, 8.053], [2.133, 5.389, 14.971], [10.132, 10.139, 14.869], [5.643, 7.139, 11.734], [2.95, 1.377, 10.671], [7.57, 10.186, 7.352], [9.74, 3.988, 11.344], [2.565, 8.672, 6.578], [9.803, 9.657, 11.706], [9.697, 3.078, 6.509], [8.496, 2.97, 11.673], [4.465, 9.282, 12.342], [5.456, 5.582, 11.279], [2.15, 1.126, 5.978], [9.974, 0.565, 7.416], [9.91, 5.659, 6.386], [6.497, 2.114, 6.738], [2.897, 4.433, 9.866], [7.138, 0.727, 6.168], [8.437, 10.418, 11.255], [8.919, 4.444, 6.857], [8.658, 4.427, 8.476], [4.135, 9.626, 8.681], [7.316, 4.3, 9.396], [5.21, 8.941, 9.737], [3.162, 8.863, 13.23], [6.092, 4.233, 8.354], [1.459, 0.785, 11.051], [2.488, 2.455, 6.874], [8.942, 10.105, 8.234], [6.124, 3.7, 6.81], [1.508, 7.546, 6.096], [8.492, 1.073, 5.323], [6.825, 5.47, 10.392], [8.577, 0.215, 9.67], [9.949, 6.608, 10.479], [3.309, 4.565, 8.34], [6.03, 0.002, 5.222], [0.724, 1.404, 5.245], [5.39, 4.27, 12.307], [2.838, 3.071, 23.333], [4.588, 4.188, 23.614], [-0.659, 5.598, 23.132], [4.581, 5.559, 25.083], [9.65, 0.587, 19.648], [6.22, 2.107, 21.18], [2.783, 7.905, 21.22], [6.34, 1.605, 24.724], [6.338, 0.348, 23.142], [2.418, 3.388, 19.296], [1.086, 0.308, 25.096], [0.664, 5.008, 19.894], [6.335, 8.322, 23.325], [4.623, 3.587, 21.561], [1.239, 1.315, 20.89], [6.394, 10.71, 20.047], [1.039, 10.286, 19.576], [2.894, 2.637, 21.201], [7.903, 4.416, 19.71], [0.161, 1.319, 15.77], [2.826, 5.599, 23.133], [8.068, 5.973, 16.489], [8.091, 4.186, 23.617], [8.084, 5.561, 25.084], [4.276, 1.294, 20.656], [9.386, 6.203, 20.248], [8.093, 0.309, 25.094], [4.588, 0.309, 25.097], [4.585, 9.439, 23.624], [2.752, 6.128, 16.902], [2.835, 0.347, 23.14], [4.058, 1.753, 11.851], [-0.66, 3.072, 23.335], [2.831, 6.85, 24.718], [1.088, 4.189, 23.621], [-0.713, 2.137, 21.26], [-0.661, 0.349, 23.136], [-0.666, 8.323, 23.328], [4.592, 2.752, 25.144], [1.08, 8.002, 25.148], [8.076, 1.197, 21.392], [4.352, 9.159, 21.461], [-0.104, 8.428, 19.259], [2.839, 1.602, 24.724], [8.572, 8.854, 21.144], [7.919, 9.439, 18.522], [5.338, 8.186, 19.057], [1.09, 2.751, 25.151], [4.586, 7.999, 25.146], [0.99, 9.153, 21.415], [2.676, 8.976, 19.454], [6.333, 6.852, 24.713], [8.919, 2.275, 15.579], [6.33, 5.598, 23.128], [2.915, 9.851, 16.592], [8.086, 9.44, 23.62], [-0.66, 1.6, 24.724], [8.104, 3.702, 21.571], [6.525, 5.845, 19.981], [4.508, 10.075, 19.619], [6.342, 3.072, 23.33], [8.081, 8.001, 25.145], [2.491, 1.464, 16.077], [9.337, 4.985, 15.033], [1.084, 9.44, 23.621], [2.833, 8.322, 23.334], [3.924, 6.422, 20.537], [-0.663, 3.483, 19.734], [1.084, 5.56, 25.094], [8.089, 2.752, 25.151], [1.201, 3.898, 21.531], [-0.666, 6.853, 24.718], [6.522, 6.885, 17.226], [4.374, 2.648, 14.305], [-0.46, 7.75, 20.713], [8.098, 10.144, 19.943], [1.769, 8.02, 16.695], [0.582, 7.478, 14.438], [0.764, 10.191, 17.108], [9.152, 7.688, 16.479], [7.917, 3.512, 13.089], [2.604, 3.286, 14.804], [6.975, 4.379, 15.598], [0.96, 2.555, 14.395], [0.603, 2.438, 17.57], [8.657, 4.978, 17.934], [2.866, 3.846, 16.7], [3.093, 9.641, 14.651], [5.123, 6.494, 19.324], [4.326, 5.673, 18.039], [5.635, 8.392, 16.871], [8.287, 3.698, 14.797], [2.236, 2.476, 17.803], [4.098, 7.759, 16.33], [1.415, 5.755, 18.237], [6.641, 2.952, 19.477], [0.084, 8.597, 15.864], [4.696, 10.011, 17.493], [6.409, 8.986, 15.615], [2.651, 0.835, 18.51]]}, "run_times": ["melt and quench of 2 cells with the learned potential PET-MAD, 64 runs (172 atoms): 3,737 to 7,446 s each on 4 vCPUs (AMD EPYC, Intel Xeon).", "r²SCAN relaxation, 128 runs (172 atoms): 113 to 1,363 s each on 16 vCPUs (AMD EPYC, Intel Xeon).", "HSE06 single point, 4 runs (172 atoms): 660 to 1,230 s each on 16 vCPUs (AMD EPYC, Intel Xeon)."]}